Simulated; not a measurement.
{"formula": "NaZnP", "space_group": "P4/nmm", "property": "point defect", "of": {"defect": "interstitial P"}, "method": {"name": "HSE06 supercell at one k-point, with the atoms held where r²SCAN left them after a search in PBEsol, and corrected for its size", "program": "VASP 6.6.1, with our DFT code for the band gap and the permittivities, and pydefect 0.10.1 for the correction"}, "notes": ["Charges from +3 to −3 were calculated, in a supercell of 48 atoms whose images lie 10.6 Å apart. There, at one mean-value k-point, away from Γ, VASP relaxed 24 defect structures with PBEsol, and then, with r²SCAN, the best at each charge that the defect held. A relaxation stops, often at its first step in the second functional, once it is predicted to gain under 4 meV more in the first or 8 meV in the second, and that gain is counted. One that runs out of steps may have up to 50 meV left. The size correction (after Kumagai and Oba) uses a static permittivity of 10.8 to 18.2 by axis.", "Only its likeliest places were calculated, so a lower one may have been missed. Only the nearest neighbours are listed, so longer bonds may be left out.", "The remaining notes are on the crystal's structure and ground state.", "A real form can lie above another if it is made at high pressure or temperature. DFT can also misrank two forms, as r²SCAN puts rutile above anatase, and hcp Co above bcc.", "The gap in r²SCAN is typically 20 to 30% too narrow, by our tests."], "caution": "The crystal's structure or ground state is in some doubt; see the notes after the results.", "structure": {"origin_choice": 2, "cell": {"a": 4.03, "c": 6.864}, "sites": [["Na", "2c", 0.25, 0.25, 0.3552], ["Zn", "2a", 0.75, 0.25, 0], ["P", "2c", 0.25, 0.25, 0.7886]], "relaxed_in": "r²SCAN", "starting_structure": "a calculated one from the Materials Project"}, "values": {"host_band_gap_eV": 1.77, "stable_charges": [1, -1], "transition_levels": [{"charges": "+1/-1", "above_valence_band_eV": 0.78, "below_conduction_band_eV": 0.99}]}, "ground_state": {"method": "r²SCAN", "program": "our DFT code", "energy_above_hull_meV_per_atom": 21, "magnetic_order": "none"}, "notes_on_the_results": {"notes": ["VASP then ran HSE06 on four of the defect's structures and on the perfect cell, with the atoms held. Those are the states that were stable in r²SCAN or might become so, and the hybrid hasn't tested any other charge. The valence-band top is the perfect cell's highest level, moved by r²SCAN's step from its k-point to the true top, and the gap of 1.8 eV is HSE06's by our DFT code.", "As the Fermi level rises through the gap, the defect's charge goes from +1 to −1. (+1/−1) lies 0.78 eV above the valence-band top and 0.99 eV below the conduction-band bottom. It takes more than one electron at once (negative U), and there the charge 0 lies 0.50 eV higher.", "Counting from the valence-band top, the study from r²SCAN's energies, in the same gap, has (+1/−1) at 0.69 eV.", "At a charge of −1, it has 1 P at 2.07 Å and 1 Na at 2.38 Å, and one Na atom has moved 0.7 Å away from it. At a charge of +1, it has 2 P at 2.24 Å, 1 Zn at 2.62 Å and 2 Na at 2.63 Å.", "The remaining notes are on the crystal's structure and ground state.", "The crystal lies 21 meV per atom above another structure of this formula, one built by analogy with a form of KZnP, in space group P6_3/mmc."], "on_the_method": {"known_error": "This sort of defect wasn't checked systematically, but donors' levels deeper than 0.1 eV were 0.3 eV from measured ones on average, and anion vacancies' 0.5 eV."}}, "run_times": {"this_property": ["Our DFT code, r²SCAN single point (6 atoms, 96 k-points): 4 s on 4 vCPUs (AMD EPYC).", "Our DFT code, HSE06 single point with band energies (6 atoms, 128 k-points, bands at 3 k-points): 28 s on 16 vCPUs (AMD EPYC).", "Our DFT code, r²SCAN single point with band energies (6 atoms, 245 k-points, bands at 4 k-points): 4 s on 4 vCPUs (AMD EPYC).", "Our DFT code, r²SCAN DFPT Γ-point phonons, permittivity and Born charges with their ground state (6 atoms, 192 k-points, 1,352-point k-mesh for the density and further k-points of its own for the field's response): 36 s on 16 vCPUs (Intel Xeon).", "pydefect, finite-size charge corrections, 30 runs: 2 to 3 s each on 4 vCPUs, summing to 79 s.", "Its runs, timed or not, include those on the perfect crystal, and the semilocal search for the defect's structures."]}}